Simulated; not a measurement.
{"material": "amorphous Ga₀.₆Ti₀.₄O₁.₄₆N₀.₁₆ on 4H-SiC", "family": "amorphous insulators on GaN and silicon carbide", "design": {"channel": "4H-SiC", "host": "Ga", "guest": "Ti", "share": 0.4, "nitrogen": 0.1}, "what": "one periodic stack of amorphous Ga₀.₆Ti₀.₄O₁.₄₆N₀.₁₆ and 4H-SiC(0001), with two interfaces", "formula": "Ga24Ti16C120H24N8O68Si120", "method": "Quenched from the melt with the learned potential PET-MAD, and partly relaxed in r²SCAN with the channel's inner planes held. The barriers use this stack's line-up, HSE06 edges for the channel, and dielectric-dependent PBE0 edges for the vibrating glass. The channel is two mirrored halves, whose backs are capped with hydrogen and face each other across a gap.", "check_against_measurements": {"summary": "Barriers for holes were compared with 18 photoemission values from three groups, mostly of simple oxides on GaN. A change of insulator within one group's values was 0.63 eV off, against 1.03 eV for predicting no change, but among the metal oxides alone it was hardly better than predicting no change. Barriers for electrons failed the same check (1.6 eV off, no better than no change), and oxynitrides, the interface's own dipole and the other properties are unchecked.", "properties": {"barrier for holes": {"bar": "missed, with an error in a change of 0.63 eV, where 0.5 was allowed and predicting no change gives 1.03", "least_change_taken_as_resolved": "0.65 eV"}}, "failed": {"barrier for electrons": "an error in a change of 1.63 eV, against a bar of 0.50 and 1.60 for predicting no change"}}, "known_limit": "Against 12 measured cases on GaN and SiC, ten of this method's conduction edges were within about 0.8 eV, as often high as low. MgO's was about 3 eV too low, and that of an oxide of Al and Ti 1.5 eV too high. So a change in the barrier for electrons between insulators was no better than predicting none.", "caveats": ["By our own rule, a cell is partly crystallised if its cations' strongest Bragg peak is over half a perfect crystal's. Glassy ones have 0.15 to 0.4 of it, and some lie between.", "The hybrid's gaps of these glasses can miss those of real films by about 2 eV either way. Silica's is 9.9 eV against a measured 8.9 (Afanas'ev and Stesmans, 2000), and MgO's barriers on GaN are 2.3 eV for holes and 0.1 for electrons, against a measured 1.2 and 2.8 (Supardan and colleagues, 2019)."], "quench_ps": 14.1, "partly_crystallised": false, "strongest_bragg_peak_of_the_cations": 0.392, "barriers_ev": {"electrons": -0.084, "holes": 1.794}, "r2scan_gap_at_one_k_point_ev": 1.323, "largest_force_left_ev_angstrom": 0.127, "structure_from_learned_potential": {"lattice_angstrom": [[9.228, 5.328, 0.0], [-9.228, 5.328, 0.0], [0.0, 0.0, 45.129]], "sites_fractional": [["Si", 0.0008, 0.4991, 0.6066], ["Si", 0.1621, 0.8301, 0.6077], ["Si", 0.9967, 0.0001, 0.6072], ["Si", 0.1624, 0.3305, 0.6076], ["Si", 0.3316, 0.6701, 0.6072], ["Si", 0.3308, 0.1696, 0.6087], ["Si", 0.5004, 0.4992, 0.6076], ["Si", 0.6644, 0.8333, 0.6067], ["Si", 0.4995, 0.999, 0.6079], ["Si", 0.6602, 0.3281, 0.6082], ["Si", 0.832, 0.6704, 0.6079], ["Si", 0.8317, 0.1663, 0.6063], ["C", 0.1643, 0.6667, 0.5925], ["C", 0.3314, 0.0005, 0.5953], ["C", 0.1646, 0.1655, 0.5934], ["C", 0.3318, 0.4996, 0.5947], ["C", 0.4995, 0.8342, 0.5927], ["C", 0.4975, 0.3322, 0.5934], ["C", 0.6648, 0.6667, 0.5933], ["C", 0.8311, 0.9995, 0.593], ["C", 0.6648, 0.1659, 0.5932], ["C", 0.8302, 0.4993, 0.5953], ["C", 0.9983, 0.8341, 0.5933], ["C", 0.998, 0.3321, 0.5926], ["Si", 0.1663, 0.6668, 0.5513], ["Si", 0.3329, 0.0002, 0.5523], ["Si", 0.1665, 0.1664, 0.5517], ["Si", 0.333, 0.4999, 0.5521], ["Si", 0.5, 0.8337, 0.5514], ["Si", 0.4994, 0.3329, 0.5517], ["Si", 0.6662, 0.6666, 0.5515], ["Si", 0.8329, 0.9999, 0.5513], ["Si", 0.6662, 0.1665, 0.5515], ["Si", 0.8325, 0.4999, 0.5522], ["Si", 0.9997, 0.8334, 0.5516], ["Si", 0.9998, 0.3331, 0.5512], ["C", 0.1667, 0.5, 0.5376], ["C", 0.3333, 0.8333, 0.5376], ["C", 0.1667, 1.0, 0.5376], ["C", 0.3333, 0.3333, 0.5376], ["C", 0.5, 0.6667, 0.5376], ["C", 0.5, 0.1667, 0.5376], ["C", 0.6667, 0.5, 0.5376], ["C", 0.8333, 0.8333, 0.5376], ["C", 0.6667, 1.0, 0.5376], ["C", 0.8333, 0.3333, 0.5376], ["C", 0.0, 0.6667, 0.5376], ["C", 0.0, 0.1667, 0.5376], ["Si", 0.1667, 0.5, 0.4957], ["Si", 0.3333, 0.8333, 0.4957], ["Si", 0.1667, 1.0, 0.4957], ["Si", 0.3333, 0.3333, 0.4957], ["Si", 0.5, 0.6667, 0.4957], ["Si", 0.5, 0.1667, 0.4957], ["Si", 0.6667, 0.5, 0.4957], ["Si", 0.8333, 0.8333, 0.4957], ["Si", 0.6667, 1.0, 0.4957], ["Si", 0.8333, 0.3333, 0.4957], ["Si", 0.0, 0.6667, 0.4957], ["Si", 0.0, 0.1667, 0.4957], ["C", 0.1667, 0.6667, 0.4817], ["C", 0.3333, 0.0, 0.4817], ["C", 0.1667, 0.1667, 0.4817], ["C", 0.3333, 0.5, 0.4817], ["C", 0.5, 0.8333, 0.4817], ["C", 0.5, 0.3333, 0.4817], ["C", 0.6667, 0.6667, 0.4817], ["C", 0.8333, 0.0, 0.4817], ["C", 0.6667, 0.1667, 0.4817], ["C", 0.8333, 0.5, 0.4817], ["C", 0.0, 0.8333, 0.4817], ["C", 0.0, 0.3333, 0.4817], ["Si", 0.1667, 0.6667, 0.4399], ["Si", 0.3333, 0.0, 0.4399], ["Si", 0.1667, 0.1667, 0.4399], ["Si", 0.3333, 0.5, 0.4399], ["Si", 0.5, 0.8333, 0.4399], ["Si", 0.5, 0.3333, 0.4399], ["Si", 0.6667, 0.6667, 0.4399], ["Si", 0.8333, 0.0, 0.4399], ["Si", 0.6667, 0.1667, 0.4399], ["Si", 0.8333, 0.5, 0.4399], ["Si", 0.0, 0.8333, 0.4399], ["Si", 0.0, 0.3333, 0.4399], ["C", 1.0, 0.5, 0.426], ["C", 0.1667, 0.8333, 0.426], ["C", 0.0, 0.0, 0.426], ["C", 0.1667, 0.3333, 0.426], ["C", 0.3333, 0.6667, 0.426], ["C", 0.3333, 0.1667, 0.426], ["C", 0.5, 0.5, 0.426], ["C", 0.6667, 0.8333, 0.426], ["C", 0.5, 1.0, 0.426], ["C", 0.6667, 0.3333, 0.426], ["C", 0.8333, 0.6667, 0.426], ["C", 0.8333, 0.1667, 0.426], ["Si", 1.0, 0.5, 0.3841], ["Si", 0.1667, 0.8333, 0.3841], ["Si", 0.0, 0.0, 0.3841], ["Si", 0.1667, 0.3333, 0.3841], ["Si", 0.3333, 0.6667, 0.3841], ["Si", 0.3333, 0.1667, 0.3841], ["Si", 0.5, 0.5, 0.3841], ["Si", 0.6667, 0.8333, 0.3841], ["Si", 0.5, 1.0, 0.3841], ["Si", 0.6667, 0.3333, 0.3841], ["Si", 0.8333, 0.6667, 0.3841], ["Si", 0.8333, 0.1667, 0.3841], ["C", 0.1667, 0.6667, 0.3701], ["C", 0.3333, 0.0, 0.3701], ["C", 0.1667, 0.1667, 0.3701], ["C", 0.3333, 0.5, 0.3701], ["C", 0.5, 0.8333, 0.3701], ["C", 0.5, 0.3333, 0.3701], ["C", 0.6667, 0.6667, 0.3701], ["C", 0.8333, 0.0, 0.3701], ["C", 0.6667, 0.1667, 0.3701], ["C", 0.8333, 0.5, 0.3701], ["C", 0.0, 0.8333, 0.3701], ["C", 0.0, 0.3333, 0.3701], ["H", 0.1667, 0.6667, 0.3464], ["H", 0.3333, 0.0, 0.3464], ["H", 0.1667, 0.1667, 0.3464], ["H", 0.3333, 0.5, 0.3464], ["H", 0.5, 0.8333, 0.3464], ["H", 0.5, 0.3333, 0.3464], ["H", 0.6667, 0.6667, 0.3464], ["H", 0.8333, 0.0, 0.3464], ["H", 0.6667, 0.1667, 0.3464], ["H", 0.8333, 0.5, 0.3464], ["H", 0.0, 0.8333, 0.3464], ["H", 0.0, 0.3333, 0.3464], ["Si", 0.0018, 0.5061, 0.9995], ["Si", 0.172, 0.8411, 0.0014], ["Si", 0.0005, 0.0073, 0.9989], ["Si", 0.1704, 0.3374, 0.9995], ["Si", 0.3352, 0.6718, 0.9993], ["Si", 0.3379, 0.1732, 0.0001], ["Si", 0.5029, 0.5053, 0.0006], ["Si", 0.6688, 0.8383, 0.0], ["Si", 0.5015, 0.0062, 0.0005], ["Si", 0.6656, 0.3366, 0.9985], ["Si", 0.8334, 0.6704, 0.0012], ["Si", 0.8322, 0.1709, 0.9994], ["C", 0.1689, 0.6716, 0.0138], ["C", 0.3349, 0.0057, 0.0146], ["C", 0.1685, 0.1698, 0.0138], ["C", 0.3353, 0.5053, 0.0134], ["C", 0.502, 0.8371, 0.0134], ["C", 0.5017, 0.3385, 0.0143], ["C", 0.6685, 0.672, 0.0141], ["C", 0.834, 0.004, 0.0138], ["C", 0.6679, 0.1724, 0.0139], ["C", 0.8339, 0.5032, 0.0134], ["C", 0.0017, 0.8385, 0.0132], ["C", 0.0022, 0.3386, 0.0125], ["Si", 0.1671, 0.6673, 0.0558], ["Si", 0.3336, 0.0012, 0.0561], ["Si", 0.1669, 0.1671, 0.0555], ["Si", 0.3335, 0.5007, 0.0555], ["Si", 0.5005, 0.8339, 0.0555], ["Si", 0.5001, 0.3339, 0.0557], ["Si", 0.667, 0.6675, 0.056], ["Si", 0.8334, 0.0007, 0.0556], ["Si", 0.6669, 0.1679, 0.0555], ["Si", 0.8332, 0.5, 0.0555], ["Si", 0.0004, 0.8345, 0.0557], ["Si", 0.0003, 0.3342, 0.0551], ["C", 0.1667, 0.5, 0.0696], ["C", 0.3333, 0.8333, 0.0696], ["C", 0.1667, 1.0, 0.0696], ["C", 0.3333, 0.3333, 0.0696], ["C", 0.5, 0.6667, 0.0696], ["C", 0.5, 0.1667, 0.0696], ["C", 0.6667, 0.5, 0.0696], ["C", 0.8333, 0.8333, 0.0696], ["C", 0.6667, 1.0, 0.0696], ["C", 0.8333, 0.3333, 0.0696], ["C", 0.0, 0.6667, 0.0696], ["C", 0.0, 0.1667, 0.0696], ["Si", 0.1667, 0.5, 0.1116], ["Si", 0.3333, 0.8333, 0.1116], ["Si", 0.1667, 1.0, 0.1116], ["Si", 0.3333, 0.3333, 0.1116], ["Si", 0.5, 0.6667, 0.1116], ["Si", 0.5, 0.1667, 0.1116], ["Si", 0.6667, 0.5, 0.1116], ["Si", 0.8333, 0.8333, 0.1116], ["Si", 0.6667, 1.0, 0.1116], ["Si", 0.8333, 0.3333, 0.1116], ["Si", 0.0, 0.6667, 0.1116], ["Si", 0.0, 0.1667, 0.1116], ["C", 0.1667, 0.6667, 0.1256], ["C", 0.3333, 0.0, 0.1256], ["C", 0.1667, 0.1667, 0.1256], ["C", 0.3333, 0.5, 0.1256], ["C", 0.5, 0.8333, 0.1256], ["C", 0.5, 0.3333, 0.1256], ["C", 0.6667, 0.6667, 0.1256], ["C", 0.8333, 0.0, 0.1256], ["C", 0.6667, 0.1667, 0.1256], ["C", 0.8333, 0.5, 0.1256], ["C", 0.0, 0.8333, 0.1256], ["C", 0.0, 0.3333, 0.1256], ["Si", 0.1667, 0.6667, 0.1674], ["Si", 0.3333, 0.0, 0.1674], ["Si", 0.1667, 0.1667, 0.1674], ["Si", 0.3333, 0.5, 0.1674], ["Si", 0.5, 0.8333, 0.1674], ["Si", 0.5, 0.3333, 0.1674], ["Si", 0.6667, 0.6667, 0.1674], ["Si", 0.8333, 0.0, 0.1674], ["Si", 0.6667, 0.1667, 0.1674], ["Si", 0.8333, 0.5, 0.1674], ["Si", 0.0, 0.8333, 0.1674], ["Si", 0.0, 0.3333, 0.1674], ["C", 1.0, 0.5, 0.1812], ["C", 0.1667, 0.8333, 0.1812], ["C", 0.0, 0.0, 0.1812], ["C", 0.1667, 0.3333, 0.1812], ["C", 0.3333, 0.6667, 0.1812], ["C", 0.3333, 0.1667, 0.1812], ["C", 0.5, 0.5, 0.1812], ["C", 0.6667, 0.8333, 0.1812], ["C", 0.5, 1.0, 0.1812], ["C", 0.6667, 0.3333, 0.1812], ["C", 0.8333, 0.6667, 0.1812], ["C", 0.8333, 0.1667, 0.1812], ["Si", 1.0, 0.5, 0.2232], ["Si", 0.1667, 0.8333, 0.2232], ["Si", 0.0, 0.0, 0.2232], ["Si", 0.1667, 0.3333, 0.2232], ["Si", 0.3333, 0.6667, 0.2232], ["Si", 0.3333, 0.1667, 0.2232], ["Si", 0.5, 0.5, 0.2232], ["Si", 0.6667, 0.8333, 0.2232], ["Si", 0.5, 1.0, 0.2232], ["Si", 0.6667, 0.3333, 0.2232], ["Si", 0.8333, 0.6667, 0.2232], ["Si", 0.8333, 0.1667, 0.2232], ["C", 0.1667, 0.6667, 0.2371], ["C", 0.3333, 0.0, 0.2371], ["C", 0.1667, 0.1667, 0.2371], ["C", 0.3333, 0.5, 0.2371], ["C", 0.5, 0.8333, 0.2371], ["C", 0.5, 0.3333, 0.2371], ["C", 0.6667, 0.6667, 0.2371], ["C", 0.8333, 0.0, 0.2371], ["C", 0.6667, 0.1667, 0.2371], ["C", 0.8333, 0.5, 0.2371], ["C", 0.0, 0.8333, 0.2371], ["C", 0.0, 0.3333, 0.2371], ["H", 0.1667, 0.6667, 0.2609], ["H", 0.3333, 0.0, 0.2609], ["H", 0.1667, 0.1667, 0.2609], ["H", 0.3333, 0.5, 0.2609], ["H", 0.5, 0.8333, 0.2609], ["H", 0.5, 0.3333, 0.2609], ["H", 0.6667, 0.6667, 0.2609], ["H", 0.8333, 0.0, 0.2609], ["H", 0.6667, 0.1667, 0.2609], ["H", 0.8333, 0.5, 0.2609], ["H", 0.0, 0.8333, 0.2609], ["H", 0.0, 0.3333, 0.2609], ["Ti", 0.1646, 0.8539, 0.8348], ["O", 0.4465, 0.462, 0.7914], ["O", 0.4357, 0.9156, 0.9139], ["O", 0.5212, 0.4977, 0.6438], ["Ga", 0.629, 0.9832, 0.7647], ["Ga", 0.3348, 0.5158, 0.7047], ["N", 0.9616, 0.7584, 0.8471], ["O", 0.4891, 0.0036, 0.9652], ["Ti", 0.8859, 0.2209, 0.8218], ["O", 0.1556, 0.4928, 0.6889], ["O", 0.2225, 0.0416, 0.9152], ["O", 0.3302, 0.6042, 0.7389], ["O", 0.3299, 0.3388, 0.6933], ["O", 0.914, 0.3929, 0.806], ["Ga", 0.8233, 0.015, 0.9438], ["O", 0.1844, 0.3317, 0.9635], ["O", 0.5143, 0.1876, 0.6958], ["O", 0.6684, 0.4966, 0.6899], ["O", 0.9886, 0.9994, 0.6437], ["Ga", 0.5118, 0.3544, 0.9427], ["O", 0.5231, 0.8406, 0.796], ["O", 0.1751, 0.8441, 0.9635], ["N", 0.4533, 0.9594, 0.7499], ["N", 0.9981, 0.0243, 0.9603], ["Ti", 0.2364, 0.1527, 0.8835], ["O", 0.662, 0.0004, 0.6873], ["O", 0.7338, 0.1557, 0.785], ["Ga", 0.4963, 0.3335, 0.6712], ["O", 0.3286, 0.1912, 0.6451], ["Ga", 0.8252, 0.0012, 0.6702], ["Ti", 0.7445, 0.3407, 0.7862], ["O", 0.6471, 0.5153, 0.9157], ["O", 0.8317, 0.3256, 0.6875], ["O", 0.2404, 0.9878, 0.8626], ["O", 0.9546, 0.8143, 0.7506], ["O", 0.5221, 0.5165, 0.9643], ["Ga", 0.9985, 0.3298, 0.6684], ["O", 0.2475, 0.6308, 0.8983], ["O", 0.0075, 0.0202, 0.8652], ["O", 0.332, 0.6745, 0.9629], ["O", 0.8324, 0.1663, 0.643], ["O", 0.0056, 0.5312, 0.963], ["Ti", 0.462, 0.151, 0.8388], ["Ga", 0.1478, 0.9315, 0.7626], ["Ga", 0.955, 0.6404, 0.767], ["O", 0.7568, 0.9389, 0.7488], ["O", 0.0223, 0.7227, 0.9088], ["Ga", 0.6291, 0.8731, 0.8297], ["O", 0.8314, 0.6917, 0.6441], ["O", 0.2781, 0.0951, 0.7449], ["O", 0.6516, 0.6315, 0.7419], ["O", 0.8189, 0.8294, 0.6908], ["O", 0.3582, 0.509, 0.8579], ["O", 0.7405, 0.057, 0.845], ["Ga", 0.3503, 0.008, 0.9416], ["O", 0.356, 0.2502, 0.8473], ["Ti", 0.0061, 0.6863, 0.9462], ["Ti", 0.6812, 0.6788, 0.9348], ["Ga", 0.9363, 0.1434, 0.8812], ["O", 0.3633, 0.9937, 0.8134], ["Ti", 0.7898, 0.8069, 0.7335], ["O", 0.6112, 0.5363, 0.8521], ["O", 0.6345, 0.3013, 0.6442], ["O", 0.9792, 0.1229, 0.8084], ["O", 0.515, 0.662, 0.9132], ["O", 0.6663, 0.8341, 0.6435], ["O", 0.8389, 0.6785, 0.9635], ["O", 0.1041, 0.1997, 0.905], ["O", 0.1397, 0.8097, 0.6438], ["Ga", 0.4977, 0.5077, 0.8874], ["Ga", 0.6019, 0.4927, 0.7703], ["O", 0.6575, 0.3421, 0.9628], ["Ti", 0.1572, 0.6541, 0.6707], ["Ga", 0.3473, 0.8375, 0.7922], ["Ga", 0.9996, 0.8214, 0.6711], ["O", 0.0998, 0.9425, 0.8033], ["O", 0.018, 0.4946, 0.6425], ["Ga", 0.3083, 0.7606, 0.7357], ["O", 0.8224, 0.1623, 0.9638], ["N", 0.171, 0.7618, 0.7668], ["Ga", 0.5931, 0.0002, 0.8846], ["O", 0.2396, 0.7238, 0.8314], ["O", 0.6089, 0.2834, 0.8169], ["Ti", 0.1643, 0.1681, 0.6743], ["N", 0.345, 0.177, 0.9612], ["O", 0.1294, 0.0014, 0.689], ["N", 0.7836, 0.5564, 0.7925], ["N", 0.3342, 0.697, 0.6441], ["Ti", 0.3846, 0.725, 0.9243], ["O", 0.7651, 0.8166, 0.8211], ["O", 0.8194, 0.8157, 0.9113], ["Ti", 0.4784, 0.8217, 0.6701], ["Ga", 0.6618, 0.655, 0.669], ["Ti", 0.9604, 0.9611, 0.8241], ["Ga", 0.4336, 0.4357, 0.8296], ["Ti", 0.836, 0.4895, 0.7033], ["O", 0.3892, 0.3211, 0.9056], ["Ga", 0.9547, 0.8206, 0.8854], ["O", 0.1435, 0.311, 0.6434], ["O", 0.513, 0.9994, 0.6442], ["O", 0.3208, 0.7962, 0.6946], ["Ti", 0.1651, 0.1724, 0.9431], ["O", 0.7724, 0.0497, 0.9053], ["O", 0.5116, 0.8211, 0.8628], ["Ga", 0.3184, 0.6596, 0.8601], ["O", 0.5083, 0.6719, 0.6878], ["O", 0.9794, 0.2919, 0.8565], ["N", 0.9979, 0.6599, 0.692], ["O", 0.5786, 0.3055, 0.7572], ["Ga", 0.7788, 0.6349, 0.8292], ["O", 0.5473, 0.1333, 0.8711], ["O", 0.8624, 0.4747, 0.7441], ["Ga", 0.6527, 0.1614, 0.671], ["O", 0.6788, 0.8364, 0.9625], ["O", 0.9932, 0.1648, 0.688], ["Ti", 0.4575, 0.1365, 0.7361]]}, "structure_after_r2scan": {"lattice_angstrom": [[9.228, 5.328, 0.0], [-9.228, 5.328, 0.0], [0.0, 0.0, 45.129]], "sites_fractional": [["Si", 0.0019, 0.4967, 0.6066], ["Si", 0.1622, 0.8273, 0.6076], ["Si", 0.9971, 0.9977, 0.607], ["Si", 0.1631, 0.3279, 0.6075], ["Si", 0.3323, 0.668, 0.6068], ["Si", 0.3313, 0.167, 0.6083], ["Si", 0.5013, 0.4967, 0.6074], ["Si", 0.6652, 0.8308, 0.6065], ["Si", 0.5003, 0.9968, 0.6076], ["Si", 0.6611, 0.3261, 0.6077], ["Si", 0.8325, 0.6676, 0.6076], ["Si", 0.8321, 0.1644, 0.6061], ["C", 0.1647, 0.6646, 0.5924], ["C", 0.3317, 0.9979, 0.5954], ["C", 0.1649, 0.1633, 0.5934], ["C", 0.3325, 0.4975, 0.5948], ["C", 0.5004, 0.8323, 0.5927], ["C", 0.498, 0.3301, 0.5932], ["C", 0.6654, 0.6645, 0.5932], ["C", 0.8316, 0.9977, 0.593], ["C", 0.6655, 0.164, 0.5931], ["C", 0.8314, 0.4974, 0.5953], ["C", 0.9989, 0.8321, 0.5933], ["C", 0.9987, 0.3301, 0.5926], ["Si", 0.1663, 0.6664, 0.5512], ["Si", 0.3329, 0.9996, 0.5523], ["Si", 0.1665, 0.1659, 0.5516], ["Si", 0.3331, 0.4994, 0.5521], ["Si", 0.5002, 0.8333, 0.5513], ["Si", 0.4994, 0.3326, 0.5516], ["Si", 0.6663, 0.6662, 0.5515], ["Si", 0.8329, 0.9995, 0.5513], ["Si", 0.6663, 0.1661, 0.5514], ["Si", 0.8328, 0.4995, 0.5522], ["Si", 0.9999, 0.8331, 0.5516], ["Si", 0.9999, 0.3327, 0.5512], ["C", 0.1667, 0.5, 0.5376], ["C", 0.3333, 0.8333, 0.5376], ["C", 0.1667, 1.0, 0.5376], ["C", 0.3333, 0.3333, 0.5376], ["C", 0.5, 0.6667, 0.5376], ["C", 0.5, 0.1667, 0.5376], ["C", 0.6667, 0.5, 0.5376], ["C", 0.8333, 0.8333, 0.5376], ["C", 0.6667, 1.0, 0.5376], ["C", 0.8333, 0.3333, 0.5376], ["C", 0.0, 0.6667, 0.5376], ["C", 0.0, 0.1667, 0.5376], ["Si", 0.1667, 0.5, 0.4957], ["Si", 0.3333, 0.8333, 0.4957], ["Si", 0.1667, 1.0, 0.4957], ["Si", 0.3333, 0.3333, 0.4957], ["Si", 0.5, 0.6667, 0.4957], ["Si", 0.5, 0.1667, 0.4957], ["Si", 0.6667, 0.5, 0.4957], ["Si", 0.8333, 0.8333, 0.4957], ["Si", 0.6667, 1.0, 0.4957], ["Si", 0.8333, 0.3333, 0.4957], ["Si", 0.0, 0.6667, 0.4957], ["Si", 0.0, 0.1667, 0.4957], ["C", 0.1667, 0.6667, 0.4817], ["C", 0.3333, 0.0, 0.4817], ["C", 0.1667, 0.1667, 0.4817], ["C", 0.3333, 0.5, 0.4817], ["C", 0.5, 0.8333, 0.4817], ["C", 0.5, 0.3333, 0.4817], ["C", 0.6667, 0.6667, 0.4817], ["C", 0.8333, 0.0, 0.4817], ["C", 0.6667, 0.1667, 0.4817], ["C", 0.8333, 0.5, 0.4817], ["C", 0.0, 0.8333, 0.4817], ["C", 0.0, 0.3333, 0.4817], ["Si", 0.1667, 0.6667, 0.4399], ["Si", 0.3333, 0.0, 0.4399], ["Si", 0.1667, 0.1667, 0.4399], ["Si", 0.3333, 0.5, 0.4399], ["Si", 0.5, 0.8333, 0.4399], ["Si", 0.5, 0.3333, 0.4399], ["Si", 0.6667, 0.6667, 0.4399], ["Si", 0.8333, 0.0, 0.4399], ["Si", 0.6667, 0.1667, 0.4399], ["Si", 0.8333, 0.5, 0.4399], ["Si", 0.0, 0.8333, 0.4399], ["Si", 0.0, 0.3333, 0.4399], ["C", 1.0, 0.5, 0.426], ["C", 0.1667, 0.8333, 0.426], ["C", 0.0, 0.0, 0.426], ["C", 0.1667, 0.3333, 0.426], ["C", 0.3333, 0.6667, 0.426], ["C", 0.3333, 0.1667, 0.426], ["C", 0.5, 0.5, 0.426], ["C", 0.6667, 0.8333, 0.426], ["C", 0.5, 1.0, 0.426], ["C", 0.6667, 0.3333, 0.426], ["C", 0.8333, 0.6667, 0.426], ["C", 0.8333, 0.1667, 0.426], ["Si", 1.0, 0.5, 0.3841], ["Si", 0.1667, 0.8333, 0.3841], ["Si", 0.0, 0.0, 0.3841], ["Si", 0.1667, 0.3333, 0.3841], ["Si", 0.3333, 0.6667, 0.3841], ["Si", 0.3333, 0.1667, 0.3841], ["Si", 0.5, 0.5, 0.3841], ["Si", 0.6667, 0.8333, 0.3841], ["Si", 0.5, 1.0, 0.3841], ["Si", 0.6667, 0.3333, 0.3841], ["Si", 0.8333, 0.6667, 0.3841], ["Si", 0.8333, 0.1667, 0.3841], ["C", 0.1667, 0.6667, 0.3701], ["C", 0.3333, 0.0, 0.3701], ["C", 0.1667, 0.1667, 0.3701], ["C", 0.3333, 0.5, 0.3701], ["C", 0.5, 0.8333, 0.3701], ["C", 0.5, 0.3333, 0.3701], ["C", 0.6667, 0.6667, 0.3701], ["C", 0.8333, 0.0, 0.3701], ["C", 0.6667, 0.1667, 0.3701], ["C", 0.8333, 0.5, 0.3701], ["C", 0.0, 0.8333, 0.3701], ["C", 0.0, 0.3333, 0.3701], ["H", 0.1667, 0.6667, 0.3464], ["H", 0.3333, 0.0, 0.3464], ["H", 0.1667, 0.1667, 0.3464], ["H", 0.3333, 0.5, 0.3464], ["H", 0.5, 0.8333, 0.3464], ["H", 0.5, 0.3333, 0.3464], ["H", 0.6667, 0.6667, 0.3464], ["H", 0.8333, 0.0, 0.3464], ["H", 0.6667, 0.1667, 0.3464], ["H", 0.8333, 0.5, 0.3464], ["H", 0.0, 0.8333, 0.3464], ["H", 0.0, 0.3333, 0.3464], ["Si", 0.0009, 0.5019, 0.0001], ["Si", 0.1684, 0.8357, 0.0025], ["Si", 0.0003, 0.0052, 0.9989], ["Si", 0.1694, 0.3359, 0.9996], ["Si", 0.3352, 0.669, 0.9989], ["Si", 0.3367, 0.173, 0.0013], ["Si", 0.5035, 0.5024, 0.0004], ["Si", 0.6691, 0.8346, 0.9995], ["Si", 0.4996, 0.0023, 0.9996], ["Si", 0.6658, 0.3328, 0.9995], ["Si", 0.8336, 0.6673, 0.0016], ["Si", 0.8303, 0.1664, 0.9991], ["C", 0.1686, 0.6681, 0.014], ["C", 0.3338, 0.003, 0.0145], ["C", 0.1671, 0.1686, 0.0141], ["C", 0.3356, 0.5028, 0.0132], ["C", 0.5023, 0.8353, 0.0128], ["C", 0.5023, 0.3368, 0.0148], ["C", 0.6684, 0.6694, 0.014], ["C", 0.8334, 0.001, 0.0137], ["C", 0.6663, 0.1676, 0.0138], ["C", 0.8337, 0.5003, 0.0139], ["C", 0.0005, 0.8365, 0.0136], ["C", 0.0005, 0.3345, 0.0126], ["Si", 0.1672, 0.6666, 0.0559], ["Si", 0.3335, 0.0007, 0.0562], ["Si", 0.1664, 0.1667, 0.0558], ["Si", 0.3336, 0.5003, 0.0554], ["Si", 0.5008, 0.8338, 0.0552], ["Si", 0.5003, 0.3338, 0.0561], ["Si", 0.6668, 0.6672, 0.056], ["Si", 0.8332, 1.0, 0.0555], ["Si", 0.6665, 0.1667, 0.0555], ["Si", 0.8331, 0.4995, 0.0558], ["Si", 0.9999, 0.8343, 0.0559], ["Si", 0.9999, 0.3334, 0.0552], ["C", 0.1667, 0.5, 0.0696], ["C", 0.3333, 0.8333, 0.0696], ["C", 0.1667, 1.0, 0.0696], ["C", 0.3333, 0.3333, 0.0696], ["C", 0.5, 0.6667, 0.0696], ["C", 0.5, 0.1667, 0.0696], ["C", 0.6667, 0.5, 0.0696], ["C", 0.8333, 0.8333, 0.0696], ["C", 0.6667, 1.0, 0.0696], ["C", 0.8333, 0.3333, 0.0696], ["C", 0.0, 0.6667, 0.0696], ["C", 0.0, 0.1667, 0.0696], ["Si", 0.1667, 0.5, 0.1116], ["Si", 0.3333, 0.8333, 0.1116], ["Si", 0.1667, 1.0, 0.1116], ["Si", 0.3333, 0.3333, 0.1116], ["Si", 0.5, 0.6667, 0.1116], ["Si", 0.5, 0.1667, 0.1116], ["Si", 0.6667, 0.5, 0.1116], ["Si", 0.8333, 0.8333, 0.1116], ["Si", 0.6667, 1.0, 0.1116], ["Si", 0.8333, 0.3333, 0.1116], ["Si", 0.0, 0.6667, 0.1116], ["Si", 0.0, 0.1667, 0.1116], ["C", 0.1667, 0.6667, 0.1256], ["C", 0.3333, 0.0, 0.1256], ["C", 0.1667, 0.1667, 0.1256], ["C", 0.3333, 0.5, 0.1256], ["C", 0.5, 0.8333, 0.1256], ["C", 0.5, 0.3333, 0.1256], ["C", 0.6667, 0.6667, 0.1256], ["C", 0.8333, 0.0, 0.1256], ["C", 0.6667, 0.1667, 0.1256], ["C", 0.8333, 0.5, 0.1256], ["C", 0.0, 0.8333, 0.1256], ["C", 0.0, 0.3333, 0.1256], ["Si", 0.1667, 0.6667, 0.1674], ["Si", 0.3333, 0.0, 0.1674], ["Si", 0.1667, 0.1667, 0.1674], ["Si", 0.3333, 0.5, 0.1674], ["Si", 0.5, 0.8333, 0.1674], ["Si", 0.5, 0.3333, 0.1674], ["Si", 0.6667, 0.6667, 0.1674], ["Si", 0.8333, 0.0, 0.1674], ["Si", 0.6667, 0.1667, 0.1674], ["Si", 0.8333, 0.5, 0.1674], ["Si", 0.0, 0.8333, 0.1674], ["Si", 0.0, 0.3333, 0.1674], ["C", 1.0, 0.5, 0.1812], ["C", 0.1667, 0.8333, 0.1812], ["C", 0.0, 0.0, 0.1812], ["C", 0.1667, 0.3333, 0.1812], ["C", 0.3333, 0.6667, 0.1812], ["C", 0.3333, 0.1667, 0.1812], ["C", 0.5, 0.5, 0.1812], ["C", 0.6667, 0.8333, 0.1812], ["C", 0.5, 1.0, 0.1812], ["C", 0.6667, 0.3333, 0.1812], ["C", 0.8333, 0.6667, 0.1812], ["C", 0.8333, 0.1667, 0.1812], ["Si", 1.0, 0.5, 0.2232], ["Si", 0.1667, 0.8333, 0.2232], ["Si", 0.0, 0.0, 0.2232], ["Si", 0.1667, 0.3333, 0.2232], ["Si", 0.3333, 0.6667, 0.2232], ["Si", 0.3333, 0.1667, 0.2232], ["Si", 0.5, 0.5, 0.2232], ["Si", 0.6667, 0.8333, 0.2232], ["Si", 0.5, 1.0, 0.2232], ["Si", 0.6667, 0.3333, 0.2232], ["Si", 0.8333, 0.6667, 0.2232], ["Si", 0.8333, 0.1667, 0.2232], ["C", 0.1667, 0.6667, 0.2371], ["C", 0.3333, 0.0, 0.2371], ["C", 0.1667, 0.1667, 0.2371], ["C", 0.3333, 0.5, 0.2371], ["C", 0.5, 0.8333, 0.2371], ["C", 0.5, 0.3333, 0.2371], ["C", 0.6667, 0.6667, 0.2371], ["C", 0.8333, 0.0, 0.2371], ["C", 0.6667, 0.1667, 0.2371], ["C", 0.8333, 0.5, 0.2371], ["C", 0.0, 0.8333, 0.2371], ["C", 0.0, 0.3333, 0.2371], ["H", 0.1667, 0.6667, 0.2609], ["H", 0.3333, 0.0, 0.2609], ["H", 0.1667, 0.1667, 0.2609], ["H", 0.3333, 0.5, 0.2609], ["H", 0.5, 0.8333, 0.2609], ["H", 0.5, 0.3333, 0.2609], ["H", 0.6667, 0.6667, 0.2609], ["H", 0.8333, 0.0, 0.2609], ["H", 0.6667, 0.1667, 0.2609], ["H", 0.8333, 0.5, 0.2609], ["H", 0.0, 0.8333, 0.2609], ["H", 0.0, 0.3333, 0.2609], ["Ti", 0.1796, 0.8324, 0.8368], ["O", 0.4704, 0.4497, 0.7916], ["O", 0.4995, 0.8909, 0.913], ["O", 0.5233, 0.4934, 0.6437], ["Ga", 0.6386, 0.9679, 0.762], ["Ga", 0.3389, 0.5078, 0.704], ["N", 0.9765, 0.7397, 0.8477], ["O", 0.4791, 0.9966, 0.9639], ["Ti", 0.901, 0.1976, 0.8187], ["O", 0.1598, 0.4883, 0.689], ["O", 0.2297, 0.0264, 0.916], ["O", 0.3426, 0.5968, 0.7388], ["O", 0.3338, 0.3321, 0.693], ["O", 0.9346, 0.3715, 0.8034], ["Ga", 0.8252, 0.0099, 0.9434], ["O", 0.1807, 0.3294, 0.9633], ["O", 0.5186, 0.1816, 0.6944], ["O", 0.6712, 0.4895, 0.6894], ["O", 0.9886, 0.9953, 0.6437], ["Ga", 0.5196, 0.3471, 0.9432], ["O", 0.5312, 0.8179, 0.7925], ["O", 0.1665, 0.8362, 0.9647], ["N", 0.4765, 0.9582, 0.745], ["N", 0.0016, 0.0234, 0.9601], ["Ti", 0.2593, 0.1377, 0.8833], ["O", 0.666, 0.9947, 0.6869], ["O", 0.7494, 0.1363, 0.7835], ["Ga", 0.4998, 0.3275, 0.67], ["O", 0.3287, 0.1865, 0.6448], ["Ga", 0.8295, 0.9954, 0.6699], ["Ti", 0.7675, 0.3254, 0.7832], ["O", 0.6656, 0.5055, 0.917], ["O", 0.8351, 0.3213, 0.6871], ["O", 0.2558, 0.965, 0.8641], ["O", 0.977, 0.8025, 0.7517], ["O", 0.5259, 0.5087, 0.9642], ["Ga", 0.002, 0.3256, 0.6681], ["O", 0.2639, 0.623, 0.8966], ["O", 0.0269, 0.005, 0.8653], ["O", 0.3341, 0.6702, 0.9628], ["O", 0.8328, 0.1638, 0.643], ["O", 0.0055, 0.5216, 0.9634], ["Ti", 0.4832, 0.128, 0.8364], ["Ga", 0.1703, 0.918, 0.7642], ["Ga", 0.9749, 0.6263, 0.7665], ["O", 0.7715, 0.921, 0.7498], ["O", 0.0356, 0.7092, 0.9089], ["Ga", 0.6439, 0.8474, 0.8251], ["O", 0.8325, 0.6879, 0.644], ["O", 0.2917, 0.0832, 0.7463], ["O", 0.6802, 0.6199, 0.7417], ["O", 0.8239, 0.823, 0.6911], ["O", 0.3738, 0.4808, 0.8579], ["O", 0.7541, 0.0299, 0.8417], ["Ga", 0.3321, 0.007, 0.9471], ["O", 0.3724, 0.2238, 0.8465], ["Ti", 0.0053, 0.6739, 0.9462], ["Ti", 0.6902, 0.6694, 0.9347], ["Ga", 0.9644, 0.1362, 0.8804], ["O", 0.3762, 0.9617, 0.8137], ["Ti", 0.8142, 0.798, 0.7336], ["O", 0.6302, 0.5124, 0.8519], ["O", 0.6361, 0.2973, 0.6437], ["O", 0.9969, 0.0998, 0.8067], ["O", 0.5221, 0.6352, 0.9122], ["O", 0.6676, 0.8296, 0.6436], ["O", 0.8431, 0.6735, 0.9642], ["O", 0.134, 0.2016, 0.9031], ["O", 0.1397, 0.8031, 0.6438], ["Ga", 0.5207, 0.4901, 0.8867], ["Ga", 0.6243, 0.4794, 0.7699], ["O", 0.6584, 0.3311, 0.9638], ["Ti", 0.1631, 0.6492, 0.6701], ["Ga", 0.3461, 0.7909, 0.7951], ["Ga", 0.0011, 0.8142, 0.6706], ["O", 0.1195, 0.9231, 0.8051], ["O", 0.0228, 0.4911, 0.6425], ["Ga", 0.3296, 0.7583, 0.7349], ["O", 0.8176, 0.1527, 0.9635], ["N", 0.1908, 0.7465, 0.7671], ["Ga", 0.6214, 0.9746, 0.8805], ["O", 0.2488, 0.693, 0.8317], ["O", 0.6262, 0.2627, 0.8144], ["Ti", 0.1673, 0.1626, 0.6741], ["N", 0.3414, 0.1803, 0.9626], ["O", 0.1314, 0.9948, 0.6887], ["N", 0.8039, 0.538, 0.7924], ["N", 0.3359, 0.6948, 0.6439], ["Ti", 0.4002, 0.708, 0.924], ["O", 0.7835, 0.7938, 0.8193], ["O", 0.83, 0.7993, 0.9107], ["Ti", 0.4842, 0.8183, 0.6696], ["Ga", 0.6646, 0.6487, 0.6688], ["Ti", 0.9762, 0.9413, 0.824], ["Ga", 0.4521, 0.4108, 0.8294], ["Ti", 0.8365, 0.4815, 0.7033], ["O", 0.4147, 0.3021, 0.9046], ["Ga", 0.9673, 0.8055, 0.8854], ["O", 0.1447, 0.3064, 0.6435], ["O", 0.5163, 0.995, 0.644], ["O", 0.325, 0.7887, 0.6943], ["Ti", 0.1675, 0.1744, 0.9432], ["O", 0.8006, 0.0432, 0.9034], ["O", 0.5307, 0.7913, 0.8586], ["Ga", 0.3378, 0.6342, 0.8598], ["O", 0.5113, 0.6664, 0.6875], ["O", 0.9925, 0.2705, 0.8536], ["N", 0.9965, 0.651, 0.6919], ["O", 0.5985, 0.2945, 0.7555], ["Ga", 0.7976, 0.6137, 0.829], ["O", 0.5637, 0.1017, 0.8679], ["O", 0.8775, 0.4586, 0.7444], ["Ga", 0.6584, 0.157, 0.6695], ["O", 0.6835, 0.8287, 0.9619], ["O", 0.9963, 0.1599, 0.6878], ["Ti", 0.4698, 0.1275, 0.7344]]}, "definitions": "The barrier for holes is the channel's valence edge less the insulator's, and that for electrons is the insulator's conduction edge less the channel's. By our own rule, the glass's valence edge passes over one filled level for every 20 anions, which in oxides usually puts it 0.2 to 0.7 eV under the highest, and with nitrogen can put it further. Its conduction edge passes over up to as many empty levels that are spread over fewer than ten atoms.", "run_times": ["r²SCAN and HSE06 on the channel's crystal (8 atoms): 8 s on 16 vCPUs (Intel Xeon).", "melt, quench and vibrations of the glass with PET-MAD, 6 runs (118 atoms): 2,036 to 2,342 s each on 4 vCPUs (AMD EPYC).", "r²SCAN relaxation of the glass in the DFT code, 6 runs (118 atoms): 258 to 936 s each on 16 vCPUs (Intel Xeon).", "levels of the glass in the DFT code, once with HSE06 and twice with dielectric-dependent PBE0, 6 runs (118 atoms): 484 to 1,253 s each on 16 vCPUs (AMD EPYC, Intel Xeon).", "melt and quench of the insulator on the channel with PET-MAD, 10 runs (284 atoms): 978 to 1,568 s each on 16 vCPUs (AMD EPYC).", "r²SCAN relaxation of the stack in the DFT code, 10 runs (380 atoms): 224 to 611 s each on 16 vCPUs (Intel Xeon)."]}